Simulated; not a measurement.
{"material": "Pb(111) on MoN(10−11) (δ-MoN structure)", "family": "metal films on conducting carbides and nitrides", "design": {"metal": "Pb(111)", "substrate": "MoN(10-11)"}, "interface": "Pb(111) on MoN(10−11) (δ-MoN structure)", "metal_structure": "fcc", "model": "A clean film on a clean face, at 0 K. It is strained to a common cell with at least six of its atoms to a layer, and never to a smaller one or a multiple of that, even where the two lattices match, so it usually meets the face at many different sites. The work of adhesion is the work to part them, or twice the metal's surface energy if that is less. The contact angle follows from it by the Young–Dupré equation.", "method": "r²SCAN+rVV10 with PAW at 450 eV, in the DFT code. The learned potential PET-MAD searched for the face's reconstruction and the film's placing, and DFT relaxed the lowest that it found, with the ceramic's lower half held and the film's outer layers rigid. There is no dipole correction. Each material's crystal and surface energy, and an insulator's band edges, were calculated once beforehand, and aren't among this design's timed runs.", "check_against_measurements": {"summary": "The work of adhesion was compared with published wetting, mostly read at second hand (Samsonov 1980, Xiao 1996, Nicholas 1998, Frage 2002, and others). Nearly all is of liquid drops, whose works were divided by 0.78, the median ratio of the liquids' measured tensions to the calculated surface energies. Only six pairs on these crystals were scored, too few for a verdict. Changes between Ag, Cu, Co and Ni on TiN were 0.89 J/m² off, against 1.68 for predicting none. The one change of substrate was 2.7 J/m² off, against a single doubtful angle for Co on ZrN, so the least change is supported only for a change of metal. On TiN and TiC, Ag, Cu, Co and Sn came out 0.5 to 1.2 J/m² too high. Pairs that reacted in the laboratory or were disputed were left out, though some are allowed here, such as Co on TiC. The angle was not scored, and the height is unchecked. Those six are all on the rock salt structure. Two that were found later, Cu on Mo₂C and Ag on Ti₂SnC, were missed by 0.1 and 0.2 J/m². The second was calculated to wet fully, so its value is just twice silver's surface energy. The other structures are unchecked, as are films of Sb, Bi and compounds.", "properties": {"work of adhesion": {"bar": "missed, with an error in a change of 1.30 J/m² where at most 0.45 was allowed, on 4 independent changes where 8 were needed", "least_change_taken_as_resolved": "1.5 J/m²"}}}, "known_limit": "The work to part is the strained film's, while the metal's surface energy is the unstrained one. The contact angle, the cap on the work of adhesion and any interface energy therefore mix the two, and may be biased where the strain changes the film's area by over 5%, as it does in this cell. The size of that bias wasn't calculated.", "work_of_adhesion_J_per_m2": 0.93, "work_to_part_J_per_m2": 1.71, "work_to_part_before_sides_relax_J_per_m2": 2.01, "work_to_part_by_PET_MAD_J_per_m2": 1.26, "given_back_as_sides_relax_J_per_m2": {"film": 0.24, "ceramic": 0.06}, "contact_angle_degrees": 0, "metal_surface_energy_J_per_m2": 0.47, "ceramic_surface_energy_mean_of_both_faces_J_per_m2": 2.66, "first_layer_above_highest_ceramic_atom_angstrom": 2.27, "first_layer_to_nearest_ceramic_atom": {"Pb–N": {"least_angstrom": 2.54, "mean_angstrom": 3.16, "film_atoms": 13, "film_atoms_near_the_least": 3, "near_means_within_angstrom": 0.35}, "Pb–Mo": {"least_angstrom": 2.94, "mean_angstrom": 3.05, "film_atoms": 13, "film_atoms_near_the_least": 13, "near_means_within_angstrom": 0.35}}, "in_the_top_angstrom_of_a_cell_of_the_bare_face": "4 N and 4 Mo", "area_angstrom2": 128.8, "film_principal_strains": [-0.0117, -0.0567], "angle_as_laid_between_film_shortest_in_plane_bond_and_face_shortest_repeat_degrees": 31.2, "k_mesh": [5, 1, 1], "crystals": ["MoN is indexed in P63mc, with a = 5.723 Å, c = 5.630 Å, as DFT relaxed it. It started from the Crystallography Open Database's entry 1532798, which PET-MAD relaxed first."], "structure_relaxed_by_PET_MAD": {"cell_angstrom": [[-2.04, 5.347, 0.0], [-22.045, -5.347, 0.0], [0.0, 0.0, 32.345]], "elements": ["N", "N", "N", "N", "N", "N", "Mo", "Mo", "Mo", "Mo", "Mo", "Mo", "Mo", "Mo", "Mo", "Mo", "Mo", "Mo", "N", "N", "N", "N", "N", "N", "N", "N", "N", "N", "N", "N", "Mo", "Mo", "Mo", "Mo", "Mo", "Mo", "Mo", "Mo", "Mo", "Mo", "Mo", "Mo", "N", "N", "N", "N", "N", "N", "N", "N", "N", "N", "N", "N", "Mo", "Mo", "Mo", "Mo", "Mo", "Mo", "Mo", "Mo", "Mo", "Mo", "Mo", "Mo", "N", "N", "N", "N", "N", "N", "N", "N", "N", "N", "N", "N", "Mo", "Mo", "Mo", "Mo", "Mo", "Mo", "Mo", "Mo", "Mo", "Mo", "Mo", "Mo", "N", "N", "N", "N", "N", "N", "N", "N", "N", "N", "N", "N", "Mo", "Mo", "Mo", "Mo", "Mo", "Mo", "Mo", "Mo", "Mo", "Mo", "Mo", "Mo", "N", "N", "N", "N", "N", "N", "N", "N", "N", "N", "N", "N", "Mo", "Mo", "Mo", "Mo", "Mo", "Mo", "Mo", "Mo", "Mo", "Mo", "Mo", "Mo", "N", "N", "N", "N", "N", "N", "Pb", "Pb", "Pb", "Pb", "Pb", "Pb", "Pb", "Pb", "Pb", "Pb", "Pb", "Pb", "Pb", "Pb", "Pb", "Pb", "Pb", "Pb", "Pb", "Pb", "Pb", "Pb", "Pb", "Pb", "Pb", "Pb", "Pb", "Pb", "Pb", "Pb", "Pb", "Pb", "Pb", "Pb", "Pb", "Pb", "Pb", "Pb", "Pb", "Pb", "Pb", "Pb", "Pb", "Pb", "Pb", "Pb", "Pb", "Pb", "Pb", "Pb", "Pb", "Pb"], "positions_angstrom": [[-5.031, 4.206, 5.5], [-11.019, -1.142, 5.5], [-19.047, -1.142, 5.5], [-4.025, 1.526, 5.52], [-12.053, 1.526, 5.52], [-18.041, -3.822, 5.52], [-1.941, 2.321, 5.948], [-9.969, 2.321, 5.948], [-15.957, -3.026, 5.948], [-4.831, -0.323, 5.96], [-12.859, -0.323, 5.96], [-20.888, -0.323, 5.96], [-5.856, 2.369, 5.959], [-13.884, 2.369, 5.959], [-19.873, -2.978, 5.959], [-2.977, 4.99, 5.964], [-8.965, -0.358, 5.964], [-16.994, -0.358, 5.964], [-6.966, 0.403, 6.04], [-14.994, 0.403, 6.04], [-20.982, -4.945, 6.04], [-7.997, 3.076, 6.036], [-13.986, -2.271, 6.036], [-22.014, -2.271, 6.036], [-1.997, 0.79, 7.403], [-10.025, 0.79, 7.403], [-18.054, 0.79, 7.403], [-3.0, 3.429, 7.4], [-8.989, -1.918, 7.4], [-17.017, -1.918, 7.4], [-5.073, 4.184, 7.582], [-11.061, -1.164, 7.582], [-19.089, -1.164, 7.582], [-7.022, -1.127, 7.509], [-15.05, -1.127, 7.509], [-23.078, -1.127, 7.509], [-8.029, 1.51, 7.502], [-16.058, 1.51, 7.502], [-22.046, -3.837, 7.502], [-4.049, 1.525, 7.6], [-12.077, 1.525, 7.6], [-18.065, -3.823, 7.6], [-6.006, 2.297, 8.037], [-14.035, 2.297, 8.037], [-20.023, -3.05, 8.037], [-4.983, -0.368, 8.037], [-13.012, -0.368, 8.037], [-21.04, -0.368, 8.037], [-8.805, 2.761, 9.15], [-14.794, -2.587, 9.15], [-22.822, -2.587, 9.15], [-7.881, 0.061, 9.165], [-15.91, 0.061, 9.165], [-21.898, -5.287, 9.165], [-5.819, 0.828, 9.644], [-13.848, 0.828, 9.644], [-19.836, -4.519, 9.644], [-2.784, 3.406, 9.602], [-8.772, -1.941, 9.602], [-16.8, -1.941, 9.602], [-1.848, 0.952, 9.602], [-9.876, 0.952, 9.602], [-17.904, 0.952, 9.602], [-6.798, 3.532, 9.653], [-12.786, -1.815, 9.653], [-20.815, -1.815, 9.653], [-4.776, 4.304, 9.768], [-10.764, -1.044, 9.768], [-18.793, -1.044, 9.768], [-3.882, 1.582, 9.885], [-11.91, 1.582, 9.885], [-17.898, -3.766, 9.885], [-5.907, -0.73, 11.135], [-13.936, -0.731, 11.138], [-21.966, -0.731, 11.144], [-6.905, 1.963, 11.126], [-14.933, 1.963, 11.13], [-20.922, -3.385, 11.135], [-8.962, 2.673, 11.313], [-14.943, -2.674, 11.308], [-22.976, -2.676, 11.318], [-4.928, 2.781, 11.303], [-10.916, -2.571, 11.301], [-18.949, -2.569, 11.303], [-3.872, -0.014, 11.303], [-11.903, -0.011, 11.301], [-19.933, -0.015, 11.302], [-7.978, 0.058, 11.29], [-16.006, 0.059, 11.289], [-21.995, -5.288, 11.294], [-1.913, 0.803, 11.789], [-9.941, 0.802, 11.783], [-17.968, 0.803, 11.779], [-2.899, 3.488, 11.778], [-8.889, -1.86, 11.775], [-16.914, -1.86, 11.77], [-4.695, 1.273, 12.899], [-12.728, 1.269, 12.903], [-18.715, -4.078, 12.9], [-5.756, 3.928, 12.959], [-11.735, -1.416, 12.952], [-19.774, -1.42, 12.951], [-3.729, 4.686, 13.461], [-9.719, -0.66, 13.459], [-17.756, -0.665, 13.448], [-6.676, 1.997, 13.332], [-14.705, 2.017, 13.34], [-20.698, -3.338, 13.352], [-5.694, -0.588, 13.332], [-13.711, -0.606, 13.338], [-21.749, -0.603, 13.348], [-2.713, 2.039, 13.47], [-10.749, 2.033, 13.465], [-16.72, -3.307, 13.443], [-8.749, 2.785, 13.539], [-14.728, -2.56, 13.53], [-22.763, -2.562, 13.549], [-7.747, 0.109, 13.537], [-15.781, 0.107, 13.545], [-21.763, -5.237, 13.553], [-3.789, 3.149, 14.895], [-9.772, -2.195, 14.899], [-17.795, -2.195, 14.881], [-2.758, 0.481, 14.886], [-10.78, 0.481, 14.896], [-18.8, 0.482, 14.879], [-4.876, 1.185, 15.053], [-12.911, 1.179, 15.061], [-18.848, -4.155, 15.034], [-0.76, 1.239, 15.065], [-8.782, 1.256, 15.034], [-16.807, 1.238, 15.029], [-1.783, 3.916, 15.066], [-7.757, -1.443, 15.034], [-15.794, -1.428, 15.03], [-5.926, 3.879, 15.06], [-11.886, -1.454, 15.049], [-19.932, -1.455, 15.061], [-5.749, -0.666, 15.417], [-13.768, -0.667, 15.422], [-21.791, -0.66, 15.437], [-6.753, 2.019, 15.413], [-14.772, 2.025, 15.421], [-20.745, -3.32, 15.435], [-13.122, 1.129, 18.08], [-13.016, 4.232, 17.918], [-10.11, 2.269, 17.533], [-16.735, -0.263, 17.58], [-16.275, 2.977, 17.532], [-19.724, -1.409, 18.067], [-19.449, 1.758, 17.727], [-23.498, -2.84, 17.688], [-22.829, 0.488, 17.495], [-28.69, 1.295, 18.044], [-25.969, -0.722, 17.379], [-31.934, 0.067, 17.669], [-29.042, -1.903, 18.086], [-14.72, 3.514, 20.937], [-12.08, 1.46, 21.141], [-11.477, 4.746, 20.745], [-17.948, 2.293, 20.808], [-15.372, 0.207, 20.382], [-21.162, 1.068, 20.892], [-20.566, 4.362, 21.102], [-24.396, -0.153, 21.009], [-23.846, 3.111, 20.401], [-27.614, -1.396, 21.073], [-27.046, 1.886, 20.75], [-30.953, -2.686, 20.751], [-30.287, 0.64, 20.984], [-15.425, 5.615, 23.985], [-12.788, 3.558, 23.985], [-10.151, 1.502, 23.985], [-18.66, 4.381, 23.985], [-16.023, 2.324, 23.985], [-21.894, 3.147, 23.985], [-19.257, 1.09, 23.985], [-25.129, 1.913, 23.985], [-22.492, -0.144, 23.985], [-28.364, 0.679, 23.985], [-25.726, -1.378, 23.985], [-31.598, -0.555, 23.985], [-28.961, -2.612, 23.985], [-14.065, 2.05, 26.845], [-13.468, 5.341, 26.845], [-10.831, 3.284, 26.845], [-17.3, 0.816, 26.845], [-16.703, 4.107, 26.845], [-20.534, -0.418, 26.845], [-19.937, 2.873, 26.845], [-23.769, -1.652, 26.845], [-23.172, 1.639, 26.845], [-29.044, 2.461, 26.845], [-26.406, 0.405, 26.845], [-32.278, 1.227, 26.845], [-29.641, -0.829, 26.845]]}, "structure_relaxed_by_DFT": {"cell_angstrom": [[-2.04, 5.347, 0.0], [-22.045, -5.347, 0.0], [0.0, 0.0, 32.345]], "elements": ["N", "N", "N", "N", "N", "N", "Mo", "Mo", "Mo", "Mo", "Mo", "Mo", "Mo", "Mo", "Mo", "Mo", "Mo", "Mo", "N", "N", "N", "N", "N", "N", "N", "N", "N", "N", "N", "N", "Mo", "Mo", "Mo", "Mo", "Mo", "Mo", "Mo", "Mo", "Mo", "Mo", "Mo", "Mo", "N", "N", "N", "N", "N", "N", "N", "N", "N", "N", "N", "N", "Mo", "Mo", "Mo", "Mo", "Mo", "Mo", "Mo", "Mo", "Mo", "Mo", "Mo", "Mo", "N", "N", "N", "N", "N", "N", "N", "N", "N", "N", "N", "N", "Mo", "Mo", "Mo", "Mo", "Mo", "Mo", "Mo", "Mo", "Mo", "Mo", "Mo", "Mo", "N", "N", "N", "N", "N", "N", "N", "N", "N", "N", "N", "N", "Mo", "Mo", "Mo", "Mo", "Mo", "Mo", "Mo", "Mo", "Mo", "Mo", "Mo", "Mo", "N", "N", "N", "N", "N", "N", "N", "N", "N", "N", "N", "N", "Mo", "Mo", "Mo", "Mo", "Mo", "Mo", "Mo", "Mo", "Mo", "Mo", "Mo", "Mo", "N", "N", "N", "N", "N", "N", "Pb", "Pb", "Pb", "Pb", "Pb", "Pb", "Pb", "Pb", "Pb", "Pb", "Pb", "Pb", "Pb", "Pb", "Pb", "Pb", "Pb", "Pb", "Pb", "Pb", "Pb", "Pb", "Pb", "Pb", "Pb", "Pb", "Pb", "Pb", "Pb", "Pb", "Pb", "Pb", "Pb", "Pb", "Pb", "Pb", "Pb", "Pb", "Pb", "Pb", "Pb", "Pb", "Pb", "Pb", "Pb", "Pb", "Pb", "Pb", "Pb", "Pb", "Pb", "Pb"], "positions_angstrom": [[-5.031, 4.206, 5.5], [-11.019, -1.142, 5.5], [-19.047, -1.142, 5.5], [-4.025, 1.526, 5.52], [-12.053, 1.526, 5.52], [-18.041, -3.822, 5.52], [-1.941, 2.321, 5.948], [-9.969, 2.321, 5.948], [-15.957, -3.026, 5.948], [-4.831, -0.323, 5.96], [-12.859, -0.323, 5.96], [-20.888, -0.323, 5.96], [-5.856, 2.369, 5.959], [-13.884, 2.369, 5.959], [-19.873, -2.978, 5.959], [-2.977, 4.99, 5.964], [-8.965, -0.358, 5.964], [-16.994, -0.358, 5.964], [-6.966, 0.403, 6.04], [-14.994, 0.403, 6.04], [-20.982, -4.945, 6.04], [-7.997, 3.076, 6.036], [-13.986, -2.271, 6.036], [-22.014, -2.271, 6.036], [-1.997, 0.79, 7.403], [-10.025, 0.79, 7.403], [-18.054, 0.79, 7.403], [-3.0, 3.429, 7.4], [-8.989, -1.918, 7.4], [-17.017, -1.918, 7.4], [-5.073, 4.184, 7.582], [-11.061, -1.164, 7.582], [-19.089, -1.164, 7.582], [-7.022, -1.127, 7.509], [-15.05, -1.127, 7.509], [-23.078, -1.127, 7.509], [-8.029, 1.51, 7.502], [-16.058, 1.51, 7.502], [-22.046, -3.837, 7.502], [-4.049, 1.525, 7.6], [-12.077, 1.525, 7.6], [-18.065, -3.823, 7.6], [-6.006, 2.297, 8.037], [-14.035, 2.297, 8.037], [-20.023, -3.05, 8.037], [-4.983, -0.368, 8.037], [-13.012, -0.368, 8.037], [-21.04, -0.368, 8.037], [-8.805, 2.761, 9.15], [-14.794, -2.587, 9.15], [-22.822, -2.587, 9.15], [-7.881, 0.061, 9.165], [-15.91, 0.061, 9.165], [-21.898, -5.287, 9.165], [-5.819, 0.828, 9.644], [-13.848, 0.828, 9.644], [-19.836, -4.519, 9.644], [-2.784, 3.406, 9.602], [-8.772, -1.941, 9.602], [-16.8, -1.941, 9.602], [-1.848, 0.952, 9.602], [-9.876, 0.952, 9.602], [-17.904, 0.952, 9.602], [-6.798, 3.532, 9.653], [-12.786, -1.815, 9.653], [-20.815, -1.815, 9.653], [-4.776, 4.304, 9.768], [-10.764, -1.044, 9.768], [-18.793, -1.044, 9.768], [-3.882, 1.582, 9.885], [-11.91, 1.582, 9.885], [-17.898, -3.766, 9.885], [-5.909, -0.738, 11.12], [-13.94, -0.74, 11.124], [-21.967, -0.741, 11.126], [-6.887, 1.97, 11.126], [-14.915, 1.973, 11.129], [-20.905, -3.374, 11.131], [-8.916, 2.646, 11.318], [-14.9, -2.706, 11.316], [-22.934, -2.703, 11.323], [-4.93, 2.792, 11.314], [-10.919, -2.559, 11.312], [-18.948, -2.555, 11.312], [-3.875, -0.023, 11.308], [-11.907, -0.021, 11.307], [-19.933, -0.024, 11.307], [-7.96, 0.086, 11.297], [-15.985, 0.096, 11.301], [-21.973, -5.257, 11.301], [-1.907, 0.807, 11.783], [-9.934, 0.802, 11.781], [-17.964, 0.801, 11.776], [-2.859, 3.487, 11.773], [-8.85, -1.857, 11.77], [-16.874, -1.855, 11.766], [-4.691, 1.271, 12.868], [-12.735, 1.265, 12.867], [-18.722, -4.082, 12.859], [-5.767, 3.923, 12.933], [-11.74, -1.42, 12.93], [-19.775, -1.422, 12.926], [-3.698, 4.702, 13.412], [-9.677, -0.64, 13.443], [-17.719, -0.65, 13.417], [-6.662, 1.976, 13.341], [-14.699, 2.0, 13.349], [-20.686, -3.357, 13.349], [-5.694, -0.571, 13.338], [-13.709, -0.595, 13.347], [-21.747, -0.588, 13.346], [-2.668, 2.036, 13.469], [-10.71, 2.033, 13.434], [-16.679, -3.306, 13.434], [-8.713, 2.784, 13.54], [-14.697, -2.562, 13.52], [-22.733, -2.565, 13.552], [-7.722, 0.119, 13.5], [-15.757, 0.117, 13.541], [-21.743, -5.231, 13.523], [-3.778, 3.162, 14.843], [-9.759, -2.202, 14.842], [-17.786, -2.192, 14.834], [-2.744, 0.458, 14.85], [-10.78, 0.476, 14.844], [-18.797, 0.47, 14.838], [-4.877, 1.183, 15.02], [-12.901, 1.192, 15.021], [-18.839, -4.142, 14.981], [-0.743, 1.239, 15.06], [-8.784, 1.256, 15.031], [-16.808, 1.235, 15.039], [-1.762, 3.916, 15.054], [-7.747, -1.453, 15.023], [-15.785, -1.432, 15.031], [-5.887, 3.875, 15.0], [-11.854, -1.47, 15.005], [-19.902, -1.47, 15.011], [-5.716, -0.656, 15.402], [-13.726, -0.656, 15.41], [-21.744, -0.64, 15.418], [-6.723, 2.01, 15.404], [-14.745, 2.026, 15.413], [-20.71, -3.326, 15.419], [-13.251, 1.063, 18.029], [-12.961, 4.24, 17.911], [-10.192, 2.239, 17.463], [-16.692, -0.247, 17.58], [-16.182, 3.014, 17.443], [-19.719, -1.402, 17.987], [-19.359, 1.797, 17.643], [-23.51, -2.847, 17.638], [-22.78, 0.499, 17.454], [-28.636, 1.306, 18.031], [-25.919, -0.708, 17.317], [-31.866, 0.091, 17.604], [-29.03, -1.907, 17.914], [-14.737, 3.678, 20.828], [-12.062, 1.637, 20.942], [-11.433, 4.928, 20.661], [-17.962, 2.413, 20.633], [-15.39, 0.334, 20.434], [-21.193, 1.206, 20.846], [-20.586, 4.484, 20.895], [-24.367, -0.021, 20.878], [-23.845, 3.234, 20.257], [-27.599, -1.241, 20.894], [-27.002, 2.036, 20.688], [-30.948, -2.518, 20.539], [-30.291, 0.795, 20.828], [-15.36, 5.542, 23.755], [-12.723, 3.485, 23.755], [-10.085, 1.428, 23.755], [-18.595, 4.308, 23.755], [-15.957, 2.251, 23.755], [-21.829, 3.074, 23.755], [-19.192, 1.017, 23.755], [-25.064, 1.84, 23.755], [-22.426, -0.217, 23.755], [-28.298, 0.605, 23.755], [-25.661, -1.451, 23.755], [-31.533, -0.629, 23.755], [-28.896, -2.685, 23.755], [-14.0, 1.977, 26.615], [-13.403, 5.267, 26.615], [-10.766, 3.211, 26.615], [-17.235, 0.742, 26.615], [-16.637, 4.033, 26.615], [-20.469, -0.492, 26.615], [-19.872, 2.799, 26.615], [-23.704, -1.726, 26.615], [-23.106, 1.565, 26.615], [-28.978, 2.388, 26.615], [-26.341, 0.331, 26.615], [-32.213, 1.154, 26.615], [-29.576, -0.903, 26.615]]}, "work_of_adhesion_is_capped": "The calculated work to part is larger than the metal's own work of cohesion, so the work of adhesion is the latter. The work to part is the interface's, and a margin of under about 0.1 J/m² doesn't settle which would break first.", "run_times": ["search of a film's placings with PET-MAD (196 atoms): 120 s on 16 vCPUs (AMD EPYC).", "r²SCAN+rVV10 relaxation of a slab, 5 runs (52 to 196 atoms): 97 to 3,383 s each on 16 vCPUs (AMD EPYC, Intel Xeon)."]}